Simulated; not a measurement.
{"material": "amorphous Si₆₂Al₁₅B₁₄Ti₉ oxide", "family": "silicate glasses and oxynitrides", "design": {"base": "Si", "second": "Al", "second_percent": 15, "third": "B", "third_percent": 14, "fourth": "Ti", "fourth_percent": 9, "nitrogen": 0}, "nominal_atomic_percent": {"Al": 5.25, "B": 4.9, "O": 64.97, "Si": 21.72, "Ti": 3.15}, "method": "One cell of this glass, which learned potentials quenched from the melt and DFT then relaxed. One cell's values scatter about the glass's. Springs kept the hot anions from pairing. So fast a quench leaves more disorder than a real glass has, and the composition may really crystallise or unmix. VASP then calculated the cells in r²SCAN+rVV10 at one k-point, without spin. A cell counts as relaxed if no force is over 0.15 eV/Å. A learned potential proposes how the ions follow a strain or a field, and directions in which it slides are pinned. That can leave one cell's modulus a fifth too high. The moduli are Voigt's averages, an upper bound. Neighbours are counted within 1.32 times the cation's usual distance to its three nearest anions, and their means are over the cations. The mean bond length averages each kind of bond's median. The formation energy is from the elements' crystals and molecules, whose runs had their own cutoff and k-meshes, with no correction. The electrons' responses are plain r²SCAN's. The spectrum is of independent electrons on a finer mesh, with the empty bands raised by HSE06's shift. Tauc's line is fitted where α is 30,000 to 100,000 per cm, and no gap is given where it ends well below the cells' lowest transitions. The index is at 633 nm, from ε∞ in a finite field, with that spectrum's dispersion.", "check_against_measurements": {"summary": "Against measurements on dense films and bulk glasses of oxides and oxynitrides, this method's mean error, and its root-mean-square error in a change, were: density 1% low and 5% (45 cases); Young's modulus 18% low and 21% (29 cases); index 1% high and 3% (34 cases); dielectric constant κ 3% low and 37% (76 cases); Tauc gap 13% low and 23% (31 cases, and 1 with no value). Over amorphous materials of all sorts, they were 1% high and 2% for 50 bond lengths, and 1% high and 13% for 53 coordination numbers. No formation energy or thermal conductivity was compared.", "properties": {"density": {"bar": "met", "least_change_taken_as_resolved": "12%"}, "Young's modulus": {"bar": "missed, with an error in a change of 21% (23% among films), against a bar of 11% and 64% for predicting no change", "least_change_taken_as_resolved": "26%"}, "refractive index": {"bar": "missed, with an error in a change of 4.1% among films, against a bar of 3.5% and 19% for predicting no change", "least_change_taken_as_resolved": "7%"}, "dielectric constant κ": {"bar": "missed, with an error in a change of 37% (45% among films), against a bar of 15% and 90% for predicting no change", "least_change_taken_as_resolved": "57%"}, "Tauc gap": {"bar": "missed, with an error in a change of 23%, against a bar of 9% and 39% for predicting no change", "least_change_taken_as_resolved": "26%"}, "mean bond length": {"bar": "missed, with an error in a change of 2.7% among films, against a bar of 2% and 22% for predicting no change", "least_change_taken_as_resolved": "4%"}, "mean coordination number": {"bar": "missed, with an error in a change of 13% (15% among films), against a bar of 10% and 69% for predicting no change", "least_change_taken_as_resolved": "17%"}}}, "atoms_in_the_cell": {"Al": 5, "B": 5, "O": 63, "Si": 21, "Ti": 3}, "density_g_per_cm3": 2.188, "youngs_modulus_gpa": 49.009, "mean_coordination": 3.882, "mean_bond_length_angstrom": 1.631, "formation_energy_ev_per_atom": -2.921, "static_dielectric_constant": 4.197, "refractive_index": 1.506, "tauc_gap_ev": 5.228, "bulk_modulus_gpa": 31.208, "shear_modulus_gpa": 19.79, "electronic_dielectric_constant": 2.235, "hse06_gap_between_levels_at_gamma_ev": 5.362, "failures": [], "structure_from_the_learned_potential": {"cubic_cell_side_angstrom": 11.374, "positions_angstrom": {"Al": [[5.078, 3.604, 10.512], [10.596, 6.02, 0.541], [11.02, 8.621, 10.066], [0.464, 6.113, 9.426], [7.246, 2.167, 5.916]], "B": [[10.141, 4.563, 7.65], [11.287, 0.935, 2.599], [1.345, 4.087, 3.987], [8.182, 11.348, 10.178], [0.031, 10.854, 0.482]], "O": [[5.077, 2.215, 9.536], [1.796, 5.515, 8.435], [7.056, 4.77, 2.477], [0.312, 4.346, 3.147], [4.596, 5.633, 2.683], [1.221, 7.822, 9.653], [8.384, 7.654, 6.303], [8.189, 5.731, 4.604], [1.372, 3.026, 4.837], [10.748, 9.445, 8.58], [10.003, 0.607, 7.79], [0.266, 0.822, 3.935], [9.816, 5.419, 6.642], [10.721, 4.9, 8.783], [7.707, 0.035, 2.669], [9.174, 3.567, 3.396], [10.233, 6.984, 1.914], [10.146, 4.413, 1.019], [0.452, 8.823, 2.707], [0.933, 5.496, 11.087], [4.768, 8.721, 0.088], [9.146, 9.363, 1.942], [2.933, 9.349, 3.3], [3.457, 9.484, 9.151], [2.769, 3.094, 7.719], [5.495, 10.975, 4.237], [7.311, 0.977, 9.91], [2.642, 4.498, 1.393], [8.755, 11.268, 0.074], [3.262, 4.162, 10.149], [7.25, 5.509, 7.149], [11.067, 9.643, 0.066], [8.475, 10.447, 9.175], [0.555, 0.401, 10.946], [9.889, 8.4, 4.266], [0.677, 1.937, 8.723], [2.228, 8.975, 0.704], [6.753, 9.973, 0.755], [3.715, 6.761, 10.596], [2.854, 0.584, 8.709], [10.859, 2.096, 2.027], [6.998, 3.449, 4.851], [5.368, 0.005, 8.226], [6.034, 6.409, 0.66], [6.037, 7.301, 9.491], [6.281, 4.612, 9.752], [4.468, 10.942, 1.741], [4.673, 11.17, 10.657], [2.444, 4.891, 3.971], [7.682, 0.715, 5.197], [1.579, 1.048, 6.394], [4.38, 5.171, 7.903], [9.852, 3.185, 7.414], [10.145, 2.195, 10.018], [9.287, 9.984, 6.48], [10.414, 6.98, 10.416], [11.361, 11.207, 1.81], [1.268, 2.911, 11.177], [6.861, 2.124, 7.553], [2.308, 6.961, 2.334], [2.86, 0.878, 4.078], [5.256, 3.842, 0.814], [7.585, 9.525, 4.556]], "Si": [[8.405, 6.059, 6.164], [1.962, 8.541, 2.266], [1.516, 1.423, 4.789], [9.62, 10.393, 7.998], [2.998, 5.544, 2.603], [10.258, 8.391, 2.669], [10.423, 3.635, 2.384], [2.085, 1.646, 7.804], [5.193, 10.245, 0.49], [10.332, 2.023, 8.395], [0.312, 1.88, 10.46], [7.126, 11.021, 4.159], [8.822, 8.894, 5.377], [3.016, 4.542, 8.445], [7.828, 4.363, 3.822], [8.153, 10.501, 1.393], [2.035, 4.333, 11.313], [6.182, 1.341, 8.776], [4.086, 10.973, 9.149], [5.265, 7.25, 10.905], [5.744, 5.125, 1.642]], "Ti": [[3.895, 10.879, 3.43], [6.034, 5.738, 8.465], [2.784, 8.346, 10.447]]}}, "structure_relaxed_by_dft": {"cubic_cell_side_angstrom": 11.358, "positions_angstrom": {"Al": [[5.081, 3.6, 10.494], [10.584, 6.006, 0.53], [10.99, 8.597, 10.041], [0.462, 6.101, 9.41], [7.231, 2.166, 5.902]], "B": [[10.139, 4.555, 7.635], [11.264, 0.929, 2.596], [1.331, 4.101, 3.987], [8.17, 11.336, 10.174], [0.026, 10.828, 0.482]], "O": [[5.061, 2.217, 9.512], [1.784, 5.488, 8.417], [7.067, 4.776, 2.462], [0.303, 4.35, 3.134], [4.601, 5.614, 2.697], [1.213, 7.808, 9.635], [8.375, 7.638, 6.307], [8.185, 5.719, 4.597], [1.356, 3.036, 4.836], [10.72, 9.409, 8.551], [9.979, 0.602, 7.799], [0.256, 0.826, 3.934], [9.829, 5.414, 6.622], [10.695, 4.892, 8.783], [7.686, 0.025, 2.674], [9.164, 3.551, 3.388], [10.223, 6.965, 1.907], [10.135, 4.4, 0.999], [0.459, 8.801, 2.711], [0.934, 5.494, 11.076], [4.757, 8.711, 0.096], [9.138, 9.348, 1.946], [2.941, 9.35, 3.304], [3.464, 9.454, 9.125], [2.78, 3.082, 7.713], [5.476, 10.952, 4.245], [7.297, 0.98, 9.898], [2.643, 4.498, 1.402], [8.746, 11.266, 0.087], [3.268, 4.163, 10.139], [7.271, 5.463, 7.143], [11.043, 9.621, 0.049], [8.459, 10.425, 9.176], [0.559, 0.399, 10.937], [9.876, 8.385, 4.267], [0.679, 1.934, 8.718], [2.225, 8.999, 0.704], [6.746, 9.958, 0.746], [3.691, 6.757, 10.585], [2.851, 0.574, 8.693], [10.847, 2.09, 2.011], [6.981, 3.436, 4.827], [5.369, 11.356, 8.203], [6.004, 6.396, 0.658], [6.019, 7.296, 9.471], [6.295, 4.605, 9.746], [4.46, 10.953, 1.732], [4.662, 11.156, 10.634], [2.426, 4.918, 3.98], [7.666, 0.709, 5.197], [1.563, 1.052, 6.384], [4.385, 5.179, 7.904], [9.858, 3.175, 7.392], [10.127, 2.197, 10.015], [9.259, 9.979, 6.465], [10.388, 6.962, 10.395], [11.329, 11.178, 1.811], [1.278, 2.91, 11.162], [6.856, 2.122, 7.539], [2.333, 6.967, 2.305], [2.853, 0.912, 4.054], [5.253, 3.826, 0.816], [7.56, 9.495, 4.554]], "Si": [[8.41, 6.042, 6.158], [1.97, 8.544, 2.261], [1.503, 1.435, 4.783], [9.593, 10.373, 7.987], [3.001, 5.547, 2.609], [10.248, 8.371, 2.67], [10.408, 3.629, 2.368], [2.082, 1.641, 7.794], [5.186, 10.238, 0.487], [10.318, 2.019, 8.392], [0.312, 1.879, 10.459], [7.109, 10.994, 4.161], [8.806, 8.876, 5.373], [3.021, 4.533, 8.436], [7.823, 4.354, 3.809], [8.144, 10.484, 1.395], [2.042, 4.333, 11.304], [6.173, 1.341, 8.761], [4.085, 10.947, 9.124], [5.246, 7.243, 10.887], [5.739, 5.111, 1.643]], "Ti": [[3.885, 10.888, 3.42], [6.048, 5.729, 8.456], [2.767, 8.344, 10.432]]}}, "run_times": ["melt and quench on the learned potential PET-MAD-S 1.6 (with VASP's single points, to correct its pressure), 6 runs (97 to 100 atoms): 4,270 to 17,459 s each on 4 vCPUs (AMD EPYC, Intel Xeon).", "r²SCAN+rVV10 relaxation in VASP, 6 runs (97 to 100 atoms): 218 to 526 s each on 16 vCPUs (AMD EPYC, Intel Xeon).", "r²SCAN response to a field in VASP, 4 runs (97 to 100 atoms): 1,482 to 2,168 s each on 16 vCPUs (AMD EPYC).", "r²SCAN response to a field in VASP (again, by damped steps, as the Born charges had missed their sum rule), 4 runs (97 to 100 atoms): 910 to 2,961 s each on 16 vCPUs (AMD EPYC, Intel Xeon).", "r²SCAN+rVV10 force constants in VASP, 4 runs (97 to 100 atoms): 415 to 891 s each on 16 vCPUs (AMD EPYC, Intel Xeon).", "r²SCAN+rVV10 elastic constants in VASP, 6 runs (97 to 100 atoms): 910 to 1,411 s each on 16 vCPUs (AMD EPYC).", "HSE06 levels in VASP, 4 runs (97 to 100 atoms): 163 to 306 s each on 16 vCPUs (AMD EPYC).", "r²SCAN optical spectrum in VASP, 4 runs (97 to 100 atoms): 631 to 953 s each on 16 vCPUs (AMD EPYC)."]}